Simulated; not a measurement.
{"formula": "La17Al4Si9N33", "space_group": "F-43m", "property": "refractive index and optical absorption", "method": {"name": "r²SCAN by independent particles, moved to HSE06's gap, without excitons, local fields, phonons or spin–orbit coupling", "program": "dft", "known_error": "In our tests on 54 crystals with direct gaps over 1.2 eV, it missed the refractive index measured below the gap by 3% on average, while Abbe numbers were about a quarter too high, and absorption near the edge was often only half the measured."}, "notes": ["r²SCAN misplaces the f levels of La, so the transitions from or to them are unreliable.", "The onsets share the error of HSE06's gap. In our tests on 150 semiconductors to which it gave 1 to 4 eV, HSE06 missed the measured gap by 0.3 eV on average, and was up to about 1 eV too narrow in ionic ones.", "The remaining notes are on the crystal's structure and ground state.", "The gap in r²SCAN is typically 20 to 30% too narrow, by our tests."], "caution": "Some of these results are doubtful; see the notes after them.", "structure": {"cell": {"a": 15.404}, "sites": [["La", "4a", 0, 0, 0], ["La", "16e", 0.8373, 0.8373, 0.8373], ["La", "24f", 0.2423, 0, 0], ["La", "24g", 0.0421, 0.25, 0.25], ["Al", "16e", 0.4294, 0.4294, 0.4294], ["Si", "4c", 0.25, 0.25, 0.25], ["Si", "16e", 0.1172, 0.1172, 0.1172], ["Si", "16e", 0.6151, 0.6151, 0.6151], ["N", "4b", 0.5, 0.5, 0.5], ["N", "16e", 0.1849, 0.1849, 0.1849], ["N", "16e", 0.6797, 0.6797, 0.6797], ["N", "48h", 0.1387, 0.1387, 0.0092], ["N", "48h", 0.1382, 0.1382, 0.5051]], "relaxed_in": "r²SCAN", "starting_structure": "a calculated one from the Materials Project"}, "values": {"refractive_index_at_long_wavelengths": 2.44, "electronic_permittivity": 5.98, "refractive_index_at_589_nm": 2.58, "abbe_number": null, "onset_of_direct_absorption_at_1_per_μm_eV": 2.91, "onset_above_band_gap_eV": 0.23, "onset_of_direct_absorption_at_10_per_μm_eV": 3.55, "direct_absorption_at_589_nm_per_μm": 0, "efficiency_of_an_ideal_solar_cell_0.5_μm_thick_by_direct_absorption_percent": 5.4}, "ground_state": {"method": "r²SCAN", "program": "dft", "energy_above_hull_meV_per_atom": 3, "magnetic_order": "none"}, "notes_on_the_results": {"notes": ["Every transition is moved up by 0.53 eV, which makes the least direct gap 2.68 eV, as in HSE06. That is also its band gap.", "The transition across r²SCAN's least direct gap, at Γ, is forbidden or nearly so: its Kane energy 2|p|²/m is under 0.01 eV. The first transition at that point whose mean Kane energy is 1 eV or more lies 0.74 eV higher.", "Up to 10 eV, the mean ε₂, smoothed by 0.1 eV, has a peak of 6.7 at 7.5 eV.", "The index rises by 0.1223 from 656 to 486 nm, for an Abbe number of 12.9, which doesn't count, since the crystal absorbs at or near those wavelengths.", "Sunlight (AM1.5G) offers 4.2 mA/cm² above the band gap of 2.68 eV, of which a film 500 nm thick on a mirror, with no reflection at its front, absorbs 2.5. With only the radiative loss of a perfect absorber with that gap, a film's efficiency would be 5.4%."]}, "run_times": {"this_property": ["HSE06 single point with band energies (63 atoms, 16 k-points, bands at 2 k-points): 87 s on 32 vCPUs (AMD EPYC).", "r²SCAN single point with independent-particle optics (63 atoms, 3×3×3 k-mesh, 596 bands, k·p interpolation between the k-points): 87 s on 16 vCPUs (AMD EPYC).", "r²SCAN single point with independent-particle optics (63 atoms, 3×3×3 k-mesh, 1 k-point for the optics, 294 empty bands): 53 s on 16 vCPUs (AMD EPYC).", "Together these used 84 vCPU-minutes."]}}